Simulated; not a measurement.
{"formula": "LiTlTcCl6", "space_group": "P-31c", "property": "electric field gradients and quadrupole couplings", "method": {"name": "r²SCAN+rVV10", "program": "dft", "known_error": "In our tests on 74 crystals, none a known magnet or with a U, 83 quadrupole couplings lay typically 10% from the measured ones, but small ones can be far off, and in four salts with nearly degenerate d orbitals Fe's Mössbauer splittings were mostly 1.6 to 3 times too large."}, "notes": ["The gradients are for atoms at rest. Vzz is the tensor's principal value of largest size. A coupling is the size of eQVzz/h, for the isotope's tabulated quadrupole moment Q (Stone, IAEA, INDC(NDS)-0833, 2021).", "Spin–orbit coupling is left out, which can move the gradients at and beside Tl. In our tests it moved some heavy elements' by next to nothing, and Bi's in Bi₂Se₃ by over half.", "We haven't compared a gradient at Tl with measurement, so the known error doesn't cover it.", "The gradients are those of the magnetic state, whose order, uneven filling of the orbitals or slight distortion can give a site a gradient or an asymmetry that the structure's symmetry forbids. Where it makes a site's atoms differ, the largest is given. An NQR line leaves out the hyperfine field of that order, which would split it.", "The remaining notes are on the crystal's structure and ground state.", "Without a U, the gap in r²SCAN+rVV10 of a compound with moments on an open d shell can be several times too narrow.", "r²SCAN+rVV10 can choose the wrong magnetic order, or give one to a crystal that really has none."], "caution": "Some of these results are doubtful; see the notes after them.", "values": {"sites": {"Li": {"Vzz_1e21_V_per_m2": 0.009, "asymmetry": 0.05, "isotope": "7Li", "quadrupole_coupling_size_MHz": 0.0089, "highest_NQR_line_MHz": 0.0045}, "Tl": {"Vzz_1e21_V_per_m2": -6.77, "asymmetry": 0.02}, "Tc": {"Vzz_1e21_V_per_m2": 0.122, "asymmetry": 0.97, "isotope": "99Tc", "quadrupole_coupling_size_MHz": 0.38, "highest_NQR_line_MHz": 0.058}, "Cl": {"Vzz_1e21_V_per_m2": 15.0, "asymmetry": 0.21, "Vzz_axis": "towards a neighbouring Tc", "isotope": "35Cl", "quadrupole_coupling_size_MHz": 29.5, "highest_NQR_line_MHz": 14.9}}}, "structure": {"cell": {"a": 6.356, "c": 13.76}, "sites": [["Li", "2c", "1/3", "2/3", 0.25], ["Tl", "2b", 0, 0, 0], ["Tc", "2d", "2/3", "1/3", 0.25], ["Cl", "12i", 0.0194, 0.3761, 0.6505]], "relaxed_in": "r²SCAN+rVV10", "starting_structure": "a calculated one from the Alexandria database"}, "ground_state": {"method": "r²SCAN+rVV10", "program": "dft", "energy_above_hull_meV_per_atom": 57, "magnetic_order": "antiferromagnetic"}, "notes_on_the_results": {"notes": ["By Löwdin's projections, Cl's p orbital along the axis of Vzz holds 1.64 electrons, and the two across it 1.90 each on average. These counts move charge from anions to cations, so they compare only between sites with like neighbours, and to about 0.03 electron. In our tests such counts followed large changes of a gradient, but not always those of about 10%.", "Where the asymmetry is near 1, Vzz's sign and axis say little."]}, "run_times": {"this_property": ["r²SCAN+rVV10 single point with electric field gradients (36 atoms, 54 k-points, spin-polarised): 57 s on 16 vCPUs (AMD EPYC).", "r²SCAN+rVV10 single point (36 atoms, 54 k-points, spin-polarised): 1.8 min on 16 vCPUs (AMD EPYC).", "Together these used 44 vCPU-minutes."]}}